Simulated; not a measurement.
{"formula": "CuAuGa2O4", "space_group": "P-6m2", "property": "point defect", "of": {"defect": "Ga vacancy"}, "method": {"name": "r²SCAN supercell at one k-point, searched from several starting structures in PBEsol, corrected for its size, and set against HSE06's band edges", "program": "VASP 6.6.1, with our DFT code for the band edges and the permittivity, and pydefect 0.10.1 for the correction"}, "notes": ["Charges from +1 to −3 were calculated, in a supercell of 96 atoms whose images lie 10.3 Å apart. There, at one mean-value k-point, away from Γ, VASP relaxed 26 defect structures with PBEsol, and then, with r²SCAN, the best at each charge that the defect held. A relaxation stops, often at its first step in the second functional, once it is predicted to gain under 4 meV more in the first or 8 meV in the second, and that gain is counted. One that runs out of steps may have up to 50 meV left. The size correction (after Kumagai and Oba) uses a static permittivity of 8.1 to 12.3 by axis.", "At a charge of −1 or above, the vacancy's holes can bond the anions around it in many ways. So further starting structures brought those anions together, or moved one towards the empty site. The most promising new structures, if any, were also relaxed in r²SCAN, and count where it finds them clearly lower. A still lower one isn't ruled out.", "The remaining notes are on the crystal's structure and ground state.", "r²SCAN binds monovalent Cu in oxides too weakly against divalent Cu and the metal, by about 0.1 eV for each Cu atom in our test against measurement. So it makes Cu₂O unstable against CuO and Cu, though the real one is stable.", "r²SCAN puts Cu's and Ag's filled d levels too high, so such a compound's gap is typically 0.8 to 1.5 eV too narrow, and can close."], "caution": "Some of these results are doubtful; see the notes after them.", "structure": {"cell": {"a": 2.986, "c": 11.879}, "sites": [["Cu", "1a", 0, 0, 0], ["Au", "1d", "1/3", "2/3", 0.5], ["Ga", "2i", "2/3", "1/3", 0.2402], ["O", "2g", 0, 0, 0.1556], ["O", "2h", "1/3", "2/3", 0.3236]], "relaxed_in": "r²SCAN", "starting_structure": "a calculated one from the Open Quantum Materials Database"}, "values": {"host_band_gap_eV": 1.49, "stable_charges": [0, -1, -2, -3], "transition_levels": [{"charges": "0/-1", "above_valence_band_eV": 0.06, "below_conduction_band_eV": 1.43, "kind": "shallow acceptor"}, {"charges": "-1/-2", "above_valence_band_eV": 0.23, "below_conduction_band_eV": 1.26}, {"charges": "-2/-3", "above_valence_band_eV": 0.6, "below_conduction_band_eV": 0.9}], "formation_energy_with_fermi_level_at_valence_band_top_eV": {"0": 3.51, "-1": 3.57, "-2": 3.8, "-3": 4.4}, "formation_energy_with_fermi_level_in_mid_gap_eV": 2.16, "growth_for_these_energies": {"favours_the_defect": "most", "chemical_potentials_from_elements_at_0_K_eV": {"Ga": -3.57}, "in_equilibrium_with": ["the phases into which the crystal would decompose, in its place", "O₂ gas at 1000 K and 1 bar", "solid Ga₂O₃ from the Materials Project"]}, "opposite_growth": {"chemical_potentials_from_elements_at_0_K_eV": {"Ga": -3.11}, "in_equilibrium_with": ["the phases into which the crystal would decompose, in its place", "elemental Au", "solid CuO from the Materials Project", "solid Ga₂O₃ from the Materials Project", "solid CuAu₂ from Alexandria"], "adds_to_formation_energy_eV": 0.45}, "unpaired_electrons": {"-1": 0, "-2": 1, "-3": 0}}, "ground_state": {"method": "r²SCAN", "program": "our DFT code", "energy_above_hull_meV_per_atom": 77, "magnetic_order": "none"}, "notes_on_the_results": {"notes": ["Aligned by the mean electrostatic potential, HSE06's valence-band top lies 0.51 eV below r²SCAN's, and its conduction-band bottom 0.31 eV above r²SCAN's, whose gap is 0.67 eV with the supercell's settings. These values leave out spin–orbit coupling, which narrows the ground state's gap by 0.09 eV. Unless it is said below, a deep level stays put while those edges move, so its depth changes by that edge's shift.", "The level (0/−1) is shallow: no deeper state of its hole was found by a search that began in PBEsol, and a hydrogen-like model with a calculated band mass of 0.49 free-electron masses binds it by roughly 0.058 eV. At a charge of −1 and −2 the hole has a wide orbital made of the band's own states, so that hole's energy is counted from the valence-band top, and moves with it from r²SCAN to HSE06.", "At a charge of −3, its 6 nearest O (at first 1.99 Å away) move about 0.2 Å outwards. At a charge of −2, with one unpaired electron and 43% of the atoms' spin on five Au, its 6 nearest O (at first 1.99 Å away) move about 0.2 Å outwards. At a charge of −1, its 6 nearest O (at first 1.99 Å away) move about 0.2 Å outwards.", "These energies put the crystal 77 meV per atom above its competing phases of other formulas, so it is taken as level with them, which narrows the chemical potentials' range or fixes them.", "The following capture's numbers are only for information, and aren't settled, since a carrier has a wide orbital, which so small a cell confines. At a charge of −2 the defect can capture an electron from the conduction-band bottom, which frees 0.90 eV. The atoms then move, by 0.5 amu^½ Å in mass-weighted distance, and give 0.10 eV to phonons, so the emission peaks at 0.80 eV. Of that relaxation, 0.06 eV is the correction for the cell's size, mostly for the ions' polarisation beyond it. The motion and its forces are only those within the cell. They relax too little within the cell for the phonons' energy to be told from noise, but by a classical estimate the band is 0.17 eV wide at half its height at 300 K. As it came, that energy is 79 meV, for a Huang–Rhys factor of 1.3, which is only for information. The two states' parabolas cross 1.6 eV up, which is the classical barrier to capture without light. Any error in HSE06's gap passes into these energies.", "O₂ is taken as no richer than at 1000 K and 1 bar, and all else is at 0 K. With the Fermi level less than 0.03 eV below the conduction-band bottom its energy is below zero, so it would form until it had pushed the Fermi level back. No growth is in equilibrium with so unstable a crystal. Its own atoms' chemical potentials are on average 0.08 eV higher than those that are used, and one element's may be many times that, which would shift the formation energies, but not the levels.", "The size correction reaches 2.1 eV, so the energy at a charge of −3 is less sure."], "on_the_method": {"known_error": "This sort of defect wasn't checked systematically, but donors' levels deeper than 0.1 eV were 0.4 eV from measured ones on average, and anion vacancies' 0.6 eV; formation energies were 0.5 eV off for Schottky and Frenkel pairs, nearly all in halides, and a like calculation of neutral oxygen vacancies was 0.8 eV off."}}, "run_times": {"this_property": ["Our DFT code, r²SCAN single point (8 atoms, 128 k-points): 10 s on 4 vCPUs (Intel Xeon).", "Our DFT code, HSE06 single point with band energies (8 atoms, 243 k-points, bands at 2 k-points): 48 s on 16 vCPUs (Intel Xeon).", "Our DFT code, r²SCAN single point with band energies (8 atoms, 300 k-points, bands at 4 k-points): 9 s on 4 vCPUs (Intel Xeon).", "Our DFT code, r²SCAN DFPT Γ-point phonons, permittivity and Born charges with their ground state (8 atoms, 243 k-points, further k-points of its own for the field's response): 52 s on 16 vCPUs (Intel Xeon).", "pydefect, finite-size charge corrections, 29 runs: 2 to 3 s each on 4 vCPUs, summing to 60 s.", "Its runs, timed or not, include those on the perfect crystal, and any on an element, but not those behind its hull of competing phases."]}}